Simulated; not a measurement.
{"formula": "Ca2Rh4Ga3Sn", "space_group": "P-4m2", "property": "Mössbauer parameters", "of": {"nucleus": "119Sn"}, "method": {"name": "r²SCAN", "program": "dft", "known_error": "In our tests its isomer shifts missed 27 measured ones by 0.12 mm/s on average, and its splittings were typically a quarter off, and too large for tin(II)."}, "notes": ["The parameters are for atoms at rest. Velocities are for the γ ray of 23.87 keV. The splitting has the sign of eQVzz, for the excited level's tabulated quadrupole moment Q of −132 mb (Stone, IAEA, INDC(NDS)-0833, 2021).", "The isomer shift is against CaSnO₃ or SnO₂, from the density at the nucleus by a straight line that is fitted to the measured shifts of 27 sites. How well it ranks similar crystals hasn't been tested.", "Spin–orbit coupling is left out, which can move the gradients at and beside Sn. In our tests it moved some heavy elements' by next to nothing, and Bi's in Bi₂Se₃ by over half."], "values": {"sites": {"Sn": {"isomer_shift_mm_per_s": 1.71, "quadrupole_splitting_mm_per_s": 0.5, "Vzz_1e21_V_per_m2": -6.04, "asymmetry": 0, "Vzz_axis": "along c"}}}, "structure": {"cell": {"a": 4.342, "c": 10.012}, "sites": [["Ca", "2g", 0, 0.5, 0.2288], ["Rh", "1a", 0, 0, 0], ["Rh", "1b", 0.5, 0.5, 0], ["Rh", "2g", 0, 0.5, 0.637], ["Ga", "1c", 0.5, 0.5, 0.5], ["Ga", "2g", 0, 0.5, 0.8829], ["Sn", "1d", 0, 0, 0.5]], "relaxed_in": "r²SCAN", "starting_structure": "a calculated one from the Alexandria database"}, "ground_state": {"method": "r²SCAN", "program": "dft", "energy_above_hull_meV_per_atom": 40, "magnetic_order": "none"}, "notes_on_the_results": {"notes": ["By Löwdin's projections, Sn's valence shell holds 1.29 s and 2.60 p electrons, of which the p orbital along the axis of Vzz holds 0.97 electrons, and the two across it 0.82 each on average. These counts move charge from anions to cations, so they compare only between sites with like neighbours, and to about 0.03 electron. In our tests an imbalance of under 0.2 electron followed the gradient poorly. In a few test crystals an s electron was worth about +3.6 mm/s of shift, and a p electron −0.4."]}, "run_times": {"this_property": ["r²SCAN single point with electric field gradients (10 atoms, 2,048 k-points): 27 s on 16 vCPUs (AMD EPYC).", "r²SCAN single point with electric field gradients (10 atoms, 968 k-points): 58 s on 4 vCPUs (AMD EPYC).", "r²SCAN single point (10 atoms, 486 k-points): 45 s on 4 vCPUs (AMD EPYC).", "Together these used 14 vCPU-minutes."]}}